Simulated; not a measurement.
{"formula": "TaO2", "space_group": "I4_1/a", "property": "phonon spectrum", "method": {"name": "harmonic phonons by finite displacements in r²SCAN", "program": "The DFT code for the forces and phonopy 4.13 for the interpolation, with our own scripts for the force constants and sums", "known_error": "In our tests of r²SCAN on insulators without moments, the highest optical frequency at Γ, without any longitudinal shift, was typically 1.3% from the measured one (91 crystals) and the entropy at 298 K 1.2% (62), with nine in ten within about 6 and 4%, but one soft polar mode was 30% too low."}, "notes": ["The force constants are from frozen waves at 4 distinct wavevectors, on a superlattice that is at least 11 Å across.", "The LO–TO splitting is from Born charges and ε∞ found by perturbation theory with r²SCAN.", "The sums over the modes are given whether or not the crystal survives to each temperature, and leave out anharmonicity and thermal expansion.", "An instability between the calculated wavevectors could be missed, as could a weak one to a uniform strain.", "The Debye temperature is that of a Debye spectrum with the same mean frequency, and can lie far from the usual one, which rests on the sound waves.", "The dispersion's lines are in the reciprocal axes of the conventional cell, and run from Γ up to the wave that doubles the primitive cell. A point with * is interpolated, which is least sure for the lowest branches, and can make a real mode imaginary. At ζ = 0 the longitudinal modes have their shift for that direction. Only the lowest and the highest modes are listed, and … stands for the rest.", "Wavevectors q are in the reciprocal axes of the conventional cell. After ≡ comes the shortest equivalent one.", "The values leave out spin–orbit coupling."], "values": {"has_imaginary_modes": false, "highest_frequency_cm-1": 791, "optical_frequencies_at_gamma_cm-1": [54, 55, 76, 76, 77, 78, 78, 79, 82, 86, 86, 91, 99, 112, 112, 112, 114, 130, 134, 138, 138, 138, 144, 146, 146, 147, 166, 167, 167, 167, 174, 178, 178, 182, 188, 192, 192, 195, 201, 207, 207, 215, 216, 221, 237, 237, 237, 237, 239, 239, 250, 251, 251, 252, 252, 255, 258, 267, 267, 271, 274, 277, 279, 279, 284, 291, 291, 292, 295, 295, 305, 318, 318, 347, 349, 349, 359, 371, 371, 373, 385, 385, 386, 387, 391, 391, 394, 414, 417, 417, 422, 423, 427, 427, 430, 433, 433, 444, 457, 457, 457, 466, 466, 468, 470, 472, 474, 474, 474, 581, 581, 582, 582, 582, 584, 587, 587, 593, 595, 599, 599, 620, 625, 625, 628, 662, 722, 722, 722, 723, 726, 726, 730, 730, 764, 764, 770, 774, 774, 778, 790], "frequencies_at_zone_boundary_cm-1": {"q = (0, 0, 1) ≡ (1, 0, 0)": [45, 45, 45, 45, 59, 59, 61, 61, 87, 87, 88, 88, 99, 99, 105, 105, 106, 106, 122, 122, 134, 134, 136, 136, 155, 155, 155, 155, 162, 162, 166, 166, 172, 172, 172, 172, 178, 178, 180, 180, 199, 199, 207, 207, 233, 233, 233, 233, 242, 242, 243, 243, 248, 248, 254, 254, 259, 259, 260, 260, 272, 272, 273, 273, 275, 275, 279, 279, 290, 290, 300, 300, 307, 307, 307, 307, 342, 342, 347, 347, 375, 375, 385, 385, 388, 388, 396, 396, 406, 406, 409, 409, 418, 418, 430, 430, 431, 431, 442, 442, 446, 446, 450, 450, 466, 466, 466, 466, 476, 476, 477, 477, 582, 582, 584, 584, 585, 585, 585, 585, 595, 595, 598, 598, 626, 626, 636, 636, 718, 718, 719, 719, 728, 728, 728, 728, 753, 753, 761, 761, 781, 781, 782, 782], "q = (1/2, 1/2, 0)": [50, 50, 59, 59, 76, 76, 77, 77, 88, 88, 93, 93, 97, 97, 98, 98, 108, 108, 110, 110, 115, 115, 121, 121, 148, 148, 151, 151, 153, 153, 155, 155, 157, 157, 185, 185, 189, 189, 196, 196, 208, 208, 217, 217, 219, 219, 223, 223, 236, 236, 239, 239, 248, 248, 253, 253, 256, 256, 267, 267, 269, 269, 270, 270, 279, 279, 283, 283, 284, 284, 287, 287, 328, 328, 330, 330, 341, 341, 343, 343, 375, 375, 376, 376, 386, 386, 390, 390, 401, 401, 405, 405, 420, 420, 427, 427, 438, 438, 443, 443, 444, 444, 446, 446, 465, 465, 470, 470, 474, 474, 475, 475, 582, 582, 582, 582, 584, 584, 587, 587, 606, 606, 610, 610, 612, 612, 644, 644, 708, 708, 726, 726, 726, 726, 727, 727, 759, 759, 768, 768, 771, 771, 785, 785], "q = (1/2, 0, 1/2)": [70, 76, 79, 82, 85, 87, 87, 91, 94, 96, 96, 98, 100, 105, 106, 107, 119, 121, 127, 128, 140, 144, 150, 153, 158, 164, 166, 170, 173, 174, 175, 180, 185, 187, 189, 190, 191, 194, 196, 197, 201, 201, 203, 204, 206, 208, 210, 214, 218, 220, 222, 222, 223, 224, 225, 228, 231, 234, 235, 247, 252, 252, 265, 270, 270, 279, 281, 284, 289, 289, 291, 299, 324, 331, 340, 343, 350, 353, 356, 360, 370, 377, 378, 380, 383, 388, 397, 398, 399, 400, 402, 408, 411, 418, 422, 425, 428, 432, 436, 437, 441, 442, 449, 459, 461, 464, 466, 466, 468, 474, 477, 480, 569, 572, 575, 576, 578, 585, 585, 590, 595, 599, 600, 602, 605, 618, 630, 634, 680, 694, 716, 718, 723, 724, 730, 733, 742, 751, 752, 757, 759, 762, 772, 781]}, "dispersion_cm-1": {"(ζ, 0, 0)": {"ζ = 0": [0, 0, 0, 54, 55, 76, 76, 77, 78, 78, 79, 82, 86, 86, 91, 99, 112, 112, 114, "…", 769, 770, 773, 773, 778, 790], "ζ = 1/2*": [28, 36, 53, 67, 67, 71, 76, 79, 81, 83, 85, 85, 92, 100, 100, 103, "…", 768, 771, 779, 780, 791], "ζ = 1": [45, 45, 45, 45, 59, 59, 61, 61, 87, 87, 88, 88, 99, 99, 105, 105, 106, 106, 122, 122, 134, 134, 136, 136, 155, 155, 155, 155, 162, 162, "…", 728, 728, 728, 728, 753, 753, 761, 761, 781, 781, 782, 782]}, "(ζ, ζ, 0)": {"ζ = 0": [0, 0, 0, 54, 55, 76, 76, 77, 78, 78, 79, 82, 86, 86, 91, 99, 112, 112, 114, "…", 769, 770, 773, 773, 778, 790], "ζ = 1/4*": [27, 34, 49, 66, 70, 70, 71, 76, 77, 78, 78, 85, 90, 91, 97, "…", 770, 772, 774, 781, 789], "ζ = 1/2": [50, 50, 59, 59, 77, 77, 77, 77, 88, 88, 93, 93, 97, 97, 98, 98, 108, 108, 110, 110, 115, 115, 121, 121, 148, 148, 151, 151, 153, 153, "…", 727, 727, 759, 759, 768, 768, 771, 771, 785, 785]}, "(0, 0, ζ)": {"ζ = 0": [0, 0, 0, 54, 55, 76, 76, 77, 78, 78, 79, 82, 86, 86, 91, 99, 112, 112, 112, 114, 130, "…", 764, 764, 773, 773, 774, 778, 790], "ζ = 1/2*": [67, 75, 75, 78, 84, 84, 90, 90, 91, 91, 96, 97, 100, 104, 104, 110, 119, 121, 121, 127, "…", 745, 745, 745, 752, 764, 764, 764, 782], "ζ = 1": [45, 45, 45, 45, 59, 59, 61, 61, 87, 87, 88, 88, 99, 99, 105, 105, 106, 106, 122, 122, 134, 134, 136, 136, 155, 155, 155, 155, 162, 162, "…", 728, 728, 728, 728, 753, 753, 761, 761, 781, 781, 782, 782]}}, "density_of_states": {"bin_width_cm-1": 40, "percent_of_modes": [0, 4, 9, 7, 8, 10, 9, 5, 4, 6, 7, 9, 0, 0, 7, 4, 1, 2, 6, 3]}, "mean_frequency_cm-1": 353, "mean_frequency_by_element_cm-1": {"Ta": 175, "O": 442}, "debye_temperature_of_the_mean_frequency_K": 677, "widest_gap_cm-1": 82, "branch_groups": [{"branches": 112, "range_cm-1": [0, 486], "kinetic_energy_percent": {"O": 58, "Ta": 42}}, {"branches": 32, "range_cm-1": [568, 791], "kinetic_energy_percent": {"O": 98}}], "zero_point_energy_meV_per_atom": 65.6, "vibrational_free_energy_meV_per_atom": {"50 K": 65, "100 K": 64, "200 K": 54, "298 K": 37, "600 K": -51, "1000 K": -223}, "vibrational_entropy_J_per_K_mol_atoms": {"50 K": 1.4, "100 K": 5.1, "200 K": 13.2, "298 K": 20.1, "600 K": 35.1, "1000 K": 47.2}, "isochoric_heat_capacity_J_per_K_mol_atoms": {"50 K": 3.0, "100 K": 8.1, "200 K": 15.3, "298 K": 19.2, "600 K": 23.1, "1000 K": 24.3}, "isochoric_specific_heat_at_298_K_J_per_g_K": 0.27, "mean_on_site_force_constant_N_per_m": {"Ta": 433, "O": 217}, "rms_displacement_along_one_axis_at_298_K_Å": {"Ta": 0.056, "O": 0.08}, "rms_displacement_along_one_axis_at_0_K_Å": {"Ta": 0.027, "O": 0.055}, "rms_displacement_by_axis_at_298_K_Å": {"Ta": {"c": 0.055, "perpendicular to c": 0.056}, "O": {"c": 0.08, "perpendicular to c": 0.08}}}, "structure": {"origin_choice": 2, "cell": {"a": 13.748, "c": 5.946}, "sites": [["Ta", "16f", 0.1152, 0.1244, 0.4745], ["Ta", "16f", 0.1252, 0.3834, 0.2236], ["O", "16f", 0.0121, 0.3742, 0.9901], ["O", "16f", 0.0263, 0.3756, 0.503], ["O", "16f", 0.1249, 0.0246, 0.7488], ["O", "16f", 0.125, 0.012, 0.2574]], "relaxed_in": "r²SCAN", "starting_structure": "a calculated one from the Open Quantum Materials Database"}, "ground_state": {"method": "r²SCAN", "program": "dft", "energy_above_hull_meV_per_atom": 44, "magnetic_order": "none"}, "notes_on_the_results": {"notes": ["The optical frequencies at Γ are without the shift of the longitudinal modes, which takes none above the highest.", "The zone's boundary is listed only where a wave doubles the cell. The softest mode there has 91% of its kinetic energy on Ta, and moves the atoms mostly perpendicular to c. Ta moves furthest.", "The remaining notes are on the crystal's structure and ground state.", "At its size, the gap in r²SCAN is typically 20 to 40% too narrow, by our tests, and can be under half the real one."]}, "run_times": {"this_property": ["r²SCAN single point, 164 runs: from 66 s (48 atoms, 128 k-points) to 4.8 min (96 atoms, 64 k-points) on 16 vCPUs (AMD EPYC), summing to 7.5 h.", "r²SCAN DFPT permittivity and Born charges with their ground state (48 atoms, 48 k-points, further k-points of its own for the field's response): 85 s on 16 vCPUs (AMD EPYC).", "phonopy, phonon spectrum and thermal properties from given force constants (48 atoms): 24 s on 4 vCPUs (AMD EPYC).", "phonopy, phonon density of states from given force constants (48 atoms): 9 s on 4 vCPUs (AMD EPYC).", "phonopy, phonon dispersion from given force constants (48 atoms): 3 s on 4 vCPUs (AMD EPYC).", "Together these used 121 vCPU-hours."]}}